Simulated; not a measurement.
{"formula": "Ti0.5Zr0.5C", "space_group": "Fm-3m", "property": "random alloy", "of": {"alloy": "Ti1-xZrxC", "x": 0.5}, "method": {"name": "r²SCAN on a special quasirandom cell of 60 atoms, at 0 K and without the entropy of mixing", "program": "The DFT code, and icet 4.0 for the arrangement", "known_error": "We have no test on such alloys, and in our tests on eight alloys of two metals, the mixing energy missed the measured or fitted one by 17 meV per atom on average, and by 48 in Cu–Au."}, "notes": ["Neither end member was found to have moments, and the cell was calculated without spin.", "The distances are means over each shared site's 6 nearest atoms."], "values": {"mixing_energy_meV_per_atom": 77.7, "interaction_parameter_eV_per_shared_site": 0.622, "formation_energy_eV_per_atom": -0.914, "density_g_per_cm3": 5.81, "volume_Å3_per_atom": 11.66, "volume_above_vegards_law_percent": 1.1, "mean_nearest_neighbour_distances_Å": {"Ti–C": 2.24, "Zr–C": 2.3}}, "structure": {"cell": {"a": 4.536}, "sites": [[{"Ti": 0.5, "Zr": 0.5}, "4a", 0, 0, 0], ["C", "4b", 0.5, 0.5, 0.5]], "relaxed_in": "r²SCAN", "starting_structure": "one between the relaxed TiC and ZrC, both begun in the structure of TiC, which is a measured one from the Crystallography Open Database"}, "ground_state": {"method": "r²SCAN", "program": "dft", "energy_above_hull_meV_per_atom": 78}, "notes_on_the_results": {"notes": ["The mixing energy takes the end members on the cell's own k-points, and would be 77.9 meV per atom with them on their usual meshes. In our tests on small cells of metals, the k-points left errors of up to 4 meV per atom in the mixing energy.", "The structure is the supercell's average, in TiC's symmetry, and the atoms lie up to 0.11 Å from its sites. A learned potential took the relaxation's first steps, and DFT finished it.", "The formation energy is relative to ω-Zr (lower in r²SCAN than its usual form), ω-Ti (lower in r²SCAN than its usual form) and graphite.", "Another structure of this formula, one from the Materials Project in space group R-3m, lies 13 meV per atom below the crystal. That structure has a formation energy of −0.927 eV per atom and 11.6 Å³ per atom, and is listed with 4 atoms in its primitive cell. On its own mesh of k-points, that structure's gap is zero in r²SCAN."]}, "run_times": {"this_property": ["r²SCAN single point, 4 runs (2 atoms): from 4 s (432 k-points, spin-polarised) to 6 s (14×14×14 k-mesh, spin-polarised, light settings) on 4 vCPUs (Intel Xeon), summing to 19 s.", "r²SCAN relaxation, 2 runs (2 atoms): 6 s (16×16×16 k-mesh, 5 steps) and 10 s (22×22×22 k-mesh, 4 steps) on 4 vCPUs (Intel Xeon).", "r²SCAN single point with band energies (2 atoms, 13×13×13 k-mesh, bands at 298 k-points): 6 s on 4 vCPUs (Intel Xeon).", "The learned potential PET-MAD, first guess at the structure, which DFT may not use (2 atoms): 13 s on 4 vCPUs (AMD EPYC).", "r²SCAN single point, 6 runs (2 atoms): from 5 s (2,000 k-points, light settings) to 27 s (4,500 k-points) on 4 vCPUs (Intel Xeon), summing to 72 s.", "r²SCAN single point (60 atoms, 150 k-points): 6.0 min on 16 vCPUs (Intel Xeon).", "r²SCAN relaxation, 2 runs (2 atoms, 4 steps): 11 s (15×15×15 k-mesh) and 13 s (20×20×20 k-mesh) on 4 vCPUs (Intel Xeon).", "r²SCAN relaxation (60 atoms, 4×4×4 k-mesh, 4 steps): 3.2 min on 16 vCPUs (Intel Xeon).", "r²SCAN single point with band energies (2 atoms, 12×12×12 k-mesh, bands at 256 k-points): 3 s on 4 vCPUs (AMD EPYC 9R45).", "The learned potential PET-MAD, relaxations of the shaken end members, with the choice of their supercell (60 atoms): 43 s on 4 vCPUs (AMD EPYC).", "icet and the learned potential PET-MAD, search for a special quasirandom structure, and its relaxation to start DFT from (60 atoms): 25 s on 4 vCPUs (AMD EPYC).", "Together these used 2.7 vCPU-hours.", "Its runs, timed or not, include those on its pure end members."]}}